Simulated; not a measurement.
{"formula": "Na2PdO3", "space_group": "C2/m", "property": "refractive index and optical absorption", "method": {"name": "r²SCAN by independent particles, moved to HSE06's gap, without excitons, local fields, phonons or spin–orbit coupling", "program": "dft", "known_error": "In our tests on 54 crystals with direct gaps over 1.2 eV, it missed the refractive index measured below the gap by 3% on average, while Abbe numbers were about a quarter too high, and absorption near the edge was often only half the measured."}, "notes": ["If this gap lies between the filled and the empty d levels of Pd, excitations within that shell can absorb light far below it.", "The onsets share the error of HSE06's gap. We have no test on such crystals, and in our tests on nine compounds of Pd, Pt or Ir without moments, none an oxide, fluoride or chloride, HSE06 missed the measured gap by 0.3 eV on average, either way.", "Coordinates of k are in the reciprocal axes of the conventional cell.", "The remaining notes are on the crystal's structure and ground state.", "In our tests on compounds of Rh, Ir, Pd, Pt or Au with oxygen or a halogen, the gap in r²SCAN was typically 30 to 50% narrower than HSE06's, which may itself be too wide."], "structure": {"cell": {"a": 5.374, "b": 9.307, "c": 5.589, "beta": 108.99}, "sites": [["Na", "2a", 0, 0, 0], ["Na", "2d", 0, 0.5, 0.5], ["Na", "4g", 0, 0.3411, 0], ["Pd", "4h", 0, 0.167, 0.5], ["O", "4i", 0.2089, 0, 0.7098], ["O", "8j", 0.2478, 0.1817, 0.2905]], "relaxed_in": "r²SCAN", "starting_structure": "a calculated one from the Open Quantum Materials Database"}, "values": {"refractive_index_at_long_wavelengths": 2.35, "electronic_permittivity": 5.5, "refractive_index_at_589_nm": 2.52, "refractive_index_at_589_nm_by_polarisation": {"perpendicular to the ab plane": 2.32, "along b": 2.61, "along a": 2.62}, "birefringence_at_long_wavelengths": 0.245, "birefringence_at_589_nm": 0.303, "abbe_number": 8.8, "onset_of_direct_absorption_at_1_per_μm_eV": 3.0, "onset_above_band_gap_eV": 0.25, "onset_of_direct_absorption_at_10_per_μm_eV": 3.08, "direct_absorption_at_589_nm_per_μm": 0, "efficiency_of_an_ideal_solar_cell_0.5_μm_thick_by_direct_absorption_percent": 4.3}, "ground_state": {"method": "r²SCAN", "program": "dft", "energy_above_hull_meV_per_atom": 0, "magnetic_order": "none"}, "notes_on_the_results": {"notes": ["Every transition is moved up by 1.34 eV, which makes the least direct gap 2.97 eV, as in HSE06. The band gap in HSE06 is 2.75 eV, and without phonons nothing is absorbed between the two.", "The transition across r²SCAN's least direct gap, at a point near k = (0.11, 0.99, 0.31), is weak: its Kane energy 2|p|²/m is 0.09 eV, as a mean over polarisations. The first transition at that point whose mean Kane energy is 1 eV or more lies 1.75 eV higher.", "The polarisations' onsets lie close together: their spread, from where one reaches 1 per μm to where all do, is 0.05 eV.", "Up to 10 eV, the mean ε₂, smoothed, has peaks of 15 at 5.4 eV and 2.6 at 7.4 eV.", "Sunlight (AM1.5G) offers 3.5 mA/cm² above the band gap of 2.75 eV, of which a film 500 nm thick on a mirror, with no reflection at its front, absorbs 1.9 by direct transitions. With only the radiative loss of a perfect absorber with that gap, a film's efficiency would be 4.3%."]}, "run_times": {"this_property": ["HSE06 single point with band energies (12 atoms, 5×5×5 k-mesh, bands at 8 k-points): 30 s on 16 vCPUs (AMD EPYC).", "r²SCAN single point with independent-particle optics, 2 runs (12 atoms, 135 k-points): 15 s (1 k-point for the optics, 27 empty bands) and 7.0 min (42 empty bands) on 4 vCPUs (AMD EPYC).", "Together these used 37 vCPU-minutes."]}}